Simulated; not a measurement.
{"material": "amorphous SiZrO₄ on GaSb", "family": "amorphous insulators on silicon, germanium and other cubic channels", "design": {"channel": "GaSb", "host": "Si", "guest": "Zr", "share": 0.5, "nitrogen": 0}, "what": "one periodic stack of amorphous SiZrO₄ and GaSb(001), with two interfaces", "formula": "Ga48Zr27O120Sb40Si27", "method": "A stack is periodic, with two abrupt interfaces on GaSb(001), and has no native oxide, interlayer, hydrogen or fixed charge. Both of the channel's faces end in Ga. The insulator has just enough extra anions to take the electrons of the faces' cut bonds. The insulator was melted and quenched between the faces by the learned potential PET-MAD, with every mass set to 25 u, under restraints that keep the channel whole, its back bonds free of anions, the anions apart and the film unpolarised. Then r²SCAN relaxed it for up to about eight steps at one k-point, with the channel's inner planes held, and lined up the two sides by the potentials at their atoms. The insulator's edges are medians over 6 cells of the glass alone, which PET-MAD quenched and r²SCAN relaxed. They are from PBE0 with 1/ε∞ of exact exchange, in one snapshot of PET-MAD's zero-point and 300 K vibrations. The channel's edges are HSE06's at r²SCAN's lattice, with the valence edge raised as spin–orbit coupling raises r²SCAN's. The code is our DFT code, but for the channel's lattice and spin–orbit shift and the glass's ε∞, which are VASP's.", "check_against_measurements": {"summary": "This method failed its check, against internal photoemission from one group on 12 channels and photoemission from seven groups on silicon. Between channels, a change in the insulator's conduction edge over the channel's valence edge was 0.68 eV off (root mean square), where 0.5 was allowed and predicting no change gives 0.70. A change of insulator was 0.69 eV off for electrons, against 0.64, and 0.87 for holes, against 0.92. Without silica, both were about twice as far off as predicting no change. Against internal photoemission, the conduction edges of insulators other than silica lay 0.5 eV too low on silicon, on average, and 0.5 eV too high on germanium. Barriers for holes were 0.7 eV too high on average, and Al₂O₃'s and HfO₂'s on silicon 0.9 to 2.3 eV too high. Nine of the alloy channels weren't compared, SiGe among them. The channel's gap, which the barrier for electrons subtracts, is unchecked, as are the density, the permittivity and the bonds.", "properties": {}}, "caveats": ["The potential feels no long-range field, and it sets where the ions near the interface end up, and so the interface's dipole. Melting eight pairs again in r²SCAN moved their mean barriers by up to 0.7 eV, and the standard errors leave that out.", "A stack has a gap if r²SCAN gives it over 0.3 eV at its one k-point. The others are averaged in, and the mean is unsound if they are the majority.", "By our own rule, a cell is partly crystallised if its cations' strongest Bragg peak is over half a perfect crystal's. Glassy ones have 0.15 to 0.4 of it, and some lie between.", "The hybrid's gaps of these glasses can miss those of real films by about 2 eV either way. Silica's is 9.9 eV against a measured 8.9 (Afanas'ev and Stesmans, 2000)."], "this_stack": {"electron_barrier_ev": 2.731, "hole_barrier_ev": 4.061, "r2scan_gap_at_one_k_point_ev": 1.144}, "mean_of_all_stacks": {"electron_barrier_ev": 2.404, "hole_barrier_ev": 4.388, "percent_with_a_gap": 100.0}, "partly_crystallised": false, "strongest_bragg_peak_of_the_cations": 0.162, "mean_atom_of_the_channel_faces": {"bonds_to_insulator_anions": 2.0, "bonds_to_insulator_cations": 0.125, "bonds_along_the_face": 0.0, "share_with_under_four_bonds": 0.0}, "largest_force_left_ev_angstrom": 0.101, "quench_ps": 13.8, "structure_from_learned_potential": {"lattice_angstrom": [[12.272, 0.0, 0.0], [0.0, 12.272, 0.0], [0.0, 0.0, 34.212]], "sites_fractional": [["Ga", 0.9838, 0.9561, 0.4549], ["Ga", 0.2249, 0.2908, 0.4452], ["Ga", 0.0173, 0.5238, 0.4404], ["Ga", 0.2483, 0.7132, 0.451], ["Ga", 0.5354, 0.0497, 0.4505], ["Ga", 0.7641, 0.2357, 0.4507], ["Ga", 0.5378, 0.5078, 0.4484], ["Ga", 0.7275, 0.7352, 0.4522], ["Sb", 0.1143, 0.3869, 0.3923], ["Sb", 0.3744, 0.1482, 0.4099], ["Sb", 0.1314, 0.8611, 0.4086], ["Sb", 0.3871, 0.6132, 0.4048], ["Sb", 0.6373, 0.3631, 0.4048], ["Sb", 0.8889, 0.1107, 0.4069], ["Sb", 0.6212, 0.8806, 0.4079], ["Sb", 0.8698, 0.638, 0.4044], ["Ga", 0.9926, 0.2415, 0.3575], ["Ga", 0.2535, 0.0019, 0.3639], ["Ga", 0.0037, 0.7536, 0.3593], ["Ga", 0.2579, 0.5065, 0.3565], ["Ga", 0.5021, 0.2514, 0.3595], ["Ga", 0.752, 0.0006, 0.361], ["Ga", 0.499, 0.7518, 0.3606], ["Ga", 0.7525, 0.4994, 0.3602], ["Sb", 0.125, 0.125, 0.3139], ["Sb", 0.375, 0.375, 0.3139], ["Sb", 0.125, 0.625, 0.3139], ["Sb", 0.375, 0.875, 0.3139], ["Sb", 0.625, 0.125, 0.3139], ["Sb", 0.875, 0.375, 0.3139], ["Sb", 0.625, 0.625, 0.3139], ["Sb", 0.875, 0.875, 0.3139], ["Ga", 0.0, 0.0, 0.269], ["Ga", 0.25, 0.25, 0.269], ["Ga", 0.0, 0.5, 0.269], ["Ga", 0.25, 0.75, 0.269], ["Ga", 0.5, 0.0, 0.269], ["Ga", 0.75, 0.25, 0.269], ["Ga", 0.5, 0.5, 0.269], ["Ga", 0.75, 0.75, 0.269], ["Sb", 0.125, 0.375, 0.2242], ["Sb", 0.375, 0.125, 0.2242], ["Sb", 0.125, 0.875, 0.2242], ["Sb", 0.375, 0.625, 0.2242], ["Sb", 0.625, 0.375, 0.2242], ["Sb", 0.875, 0.125, 0.2242], ["Sb", 0.625, 0.875, 0.2242], ["Sb", 0.875, 0.625, 0.2242], ["Ga", 0.0, 0.25, 0.1794], ["Ga", 0.25, 0.0, 0.1794], ["Ga", 0.0, 0.75, 0.1794], ["Ga", 0.25, 0.5, 0.1794], ["Ga", 0.5, 0.25, 0.1794], ["Ga", 0.75, 0.0, 0.1794], ["Ga", 0.5, 0.75, 0.1794], ["Ga", 0.75, 0.5, 0.1794], ["Sb", 0.125, 0.125, 0.1345], ["Sb", 0.375, 0.375, 0.1345], ["Sb", 0.125, 0.625, 0.1345], ["Sb", 0.375, 0.875, 0.1345], ["Sb", 0.625, 0.125, 0.1345], ["Sb", 0.875, 0.375, 0.1345], ["Sb", 0.625, 0.625, 0.1345], ["Sb", 0.875, 0.875, 0.1345], ["Ga", 0.0113, 0.9937, 0.0874], ["Ga", 0.2462, 0.2513, 0.091], ["Ga", 0.0032, 0.5005, 0.0884], ["Ga", 0.2456, 0.7522, 0.0869], ["Ga", 0.5104, 0.9899, 0.0911], ["Ga", 0.7495, 0.2484, 0.0903], ["Ga", 0.5113, 0.4895, 0.0926], ["Ga", 0.7464, 0.7507, 0.0897], ["Sb", 0.1222, 0.3654, 0.0432], ["Sb", 0.3845, 0.1249, 0.0542], ["Sb", 0.1423, 0.8877, 0.0357], ["Sb", 0.3767, 0.6043, 0.0523], ["Sb", 0.634, 0.3765, 0.0442], ["Sb", 0.8716, 0.1166, 0.0481], ["Sb", 0.6153, 0.8599, 0.0419], ["Sb", 0.8834, 0.6409, 0.0464], ["Ga", 0.9713, 0.2562, 0.0009], ["Ga", 0.2982, 0.0255, 0.9952], ["Ga", 0.9775, 0.7918, 0.9969], ["Ga", 0.2837, 0.4636, 0.0049], ["Ga", 0.4858, 0.2572, 0.0074], ["Ga", 0.7593, 0.975, 0.0032], ["Ga", 0.4957, 0.7055, 0.002], ["Ga", 0.7961, 0.4815, 0.0065], ["O", 0.0484, 0.1108, 0.6239], ["O", 0.5237, 0.1856, 0.9638], ["O", 0.1518, 0.5924, 0.4644], ["O", 0.9315, 0.0388, 0.7466], ["Zr", 0.3473, 0.2299, 0.7436], ["O", 0.4419, 0.8643, 0.7716], ["O", 0.9684, 0.8408, 0.7155], ["O", 0.6938, 0.3108, 0.8041], ["O", 0.4193, 0.0568, 0.7392], ["Si", 0.3972, 0.7714, 0.5287], ["Si", 0.4231, 0.9918, 0.7808], ["O", 0.2018, 0.6586, 0.8428], ["Zr", 0.9067, 0.043, 0.938], ["O", 0.8333, 0.4251, 0.7555], ["Si", 0.643, 0.5584, 0.9435], ["O", 0.2393, 0.5069, 0.7037], ["O", 0.9173, 0.1928, 0.8008], ["Zr", 0.1129, 0.5506, 0.5911], ["O", 0.9179, 0.5387, 0.6391], ["Si", 0.127, 0.5725, 0.7063], ["Zr", 0.6685, 0.3655, 0.7447], ["O", 0.15, 0.2977, 0.8334], ["Si", 0.9488, 0.7885, 0.5904], ["O", 0.6679, 0.387, 0.6804], ["O", 0.7554, 0.4909, 0.9538], ["Zr", 0.579, 0.4566, 0.6281], ["Si", 0.5903, 0.9745, 0.8431], ["O", 0.848, 0.7296, 0.6132], ["O", 0.2753, 0.5187, 0.9557], ["O", 0.4212, 0.1066, 0.5763], ["O", 0.7986, 0.6692, 0.6838], ["Zr", 0.9382, 0.5528, 0.7706], ["Zr", 0.7118, 0.7624, 0.7178], ["O", 0.667, 0.1228, 0.4741], ["O", 0.0392, 0.6935, 0.5835], ["Si", 0.6569, 0.0705, 0.519], ["Si", 0.6773, 0.6227, 0.7858], ["Si", 0.4082, 0.0229, 0.5401], ["O", 0.4555, 0.4182, 0.8359], ["Si", 0.0894, 0.7256, 0.8441], ["O", 0.1765, 0.3339, 0.94], ["O", 0.5558, 0.4606, 0.9357], ["Zr", 0.5414, 0.7084, 0.8733], ["O", 0.212, 0.3043, 0.7594], ["Zr", 0.1201, 0.7984, 0.7086], ["Si", 0.7281, 0.2385, 0.5855], ["O", 0.2852, 0.5368, 0.61], ["O", 0.0924, 0.6472, 0.7442], ["Si", 0.8954, 0.9518, 0.7139], ["O", 0.9225, 0.9768, 0.8193], ["O", 0.5156, 0.0408, 0.8101], ["O", 0.5488, 0.2704, 0.8786], ["O", 0.4052, 0.6671, 0.7434], ["O", 0.5005, 0.5527, 0.5845], ["O", 0.0206, 0.4602, 0.4916], ["O", 0.5602, 0.8486, 0.8433], ["O", 0.8865, 0.3462, 0.8701], ["Zr", 0.2919, 0.9836, 0.6958], ["O", 0.8275, 0.8171, 0.8593], ["Zr", 0.3706, 0.197, 0.6218], ["Zr", 0.1625, 0.9364, 0.8877], ["Zr", 0.3174, 0.4288, 0.6593], ["O", 0.7334, 0.2677, 0.9252], ["Si", 0.3816, 0.841, 0.9421], ["Zr", 0.619, 0.5934, 0.5238], ["O", 0.0092, 0.681, 0.963], ["O", 0.0861, 0.517, 0.9176], ["O", 0.0882, 0.2126, 0.5503], ["Zr", 0.8609, 0.3407, 0.8127], ["O", 0.483, 0.8034, 0.9149], ["O", 0.7317, 0.9644, 0.5254], ["Si", 0.4668, 0.7357, 0.7759], ["O", 0.4421, 0.6803, 0.8182], ["O", 0.4028, 0.8939, 0.5488], ["O", 0.6725, 0.1593, 0.5523], ["Si", 0.2019, 0.4585, 0.9234], ["O", 0.2352, 0.3926, 0.4846], ["O", 0.9201, 0.0098, 0.672], ["O", 0.1796, 0.5353, 0.5396], ["Si", 0.281, 0.2562, 0.9521], ["O", 0.6434, 0.6129, 0.4621], ["O", 0.047, 0.9914, 0.5008], ["O", 0.8551, 0.5189, 0.8209], ["O", 0.7484, 0.2286, 0.7232], ["O", 0.9868, 0.6743, 0.8189], ["O", 0.5713, 0.7603, 0.6904], ["O", 0.9015, 0.3847, 0.9873], ["O", 0.8651, 0.8776, 0.4724], ["Zr", 0.3271, 0.5617, 0.8369], ["Si", 0.1925, 0.0178, 0.7723], ["O", 0.7377, 0.1728, 0.6268], ["Zr", 0.5291, 0.2827, 0.8193], ["O", 0.0005, 0.8917, 0.6142], ["O", 0.7918, 0.6606, 0.764], ["O", 0.1771, 0.9032, 0.7497], ["Si", 0.8256, 0.9458, 0.8488], ["O", 0.3957, 0.9586, 0.9637], ["Si", 0.9879, 0.4463, 0.6618], ["O", 0.7147, 0.985, 0.8275], ["O", 0.8302, 0.3117, 0.4884], ["O", 0.6652, 0.6367, 0.9059], ["O", 0.9335, 0.3269, 0.6586], ["Si", 0.1546, 0.4893, 0.4974], ["O", 0.886, 0.9084, 0.9793], ["O", 0.3586, 0.066, 0.6554], ["Zr", 0.8567, 0.3566, 0.9261], ["O", 0.2403, 0.1402, 0.9664], ["O", 0.3546, 0.3263, 0.9852], ["O", 0.3517, 0.2609, 0.911], ["O", 0.9458, 0.2057, 0.9488], ["O", 0.6082, 0.6269, 0.9817], ["O", 0.0457, 0.9738, 0.9242], ["O", 0.3048, 0.061, 0.5149], ["O", 0.8398, 0.0226, 0.8874], ["Si", 0.01, 0.6255, 0.9211], ["O", 0.5246, 0.0363, 0.512], ["O", 0.1077, 0.4346, 0.6408], ["O", 0.7361, 0.0551, 0.9578], ["O", 0.5769, 0.0385, 0.8838], ["O", 0.4504, 0.5243, 0.6685], ["Si", 0.8115, 0.8587, 0.5156], ["O", 0.1317, 0.9491, 0.671], ["O", 0.5256, 0.4831, 0.5009], ["O", 0.142, 0.1785, 0.4619], ["O", 0.3729, 0.2162, 0.812], ["O", 0.6275, 0.5139, 0.768], ["O", 0.6535, 0.3443, 0.5951], ["O", 0.768, 0.5129, 0.5351], ["Zr", 0.1474, 0.1074, 0.5115], ["Zr", 0.2706, 0.2207, 0.8573], ["Zr", 0.8815, 0.4031, 0.5318], ["O", 0.0154, 0.423, 0.5737], ["O", 0.6022, 0.7261, 0.7683], ["O", 0.4391, 0.5787, 0.8836], ["O", 0.2709, 0.85, 0.9156], ["Si", 0.8133, 0.6251, 0.6396], ["O", 0.3242, 0.7801, 0.4893], ["Si", 0.0267, 0.9933, 0.6437], ["O", 0.2231, 0.0983, 0.7351], ["Zr", 0.4258, 0.697, 0.6848], ["O", 0.8971, 0.8392, 0.5505], ["O", 0.0161, 0.4918, 0.706], ["Zr", 0.8387, 0.6538, 0.8565], ["O", 0.0945, 0.0705, 0.7962], ["O", 0.0319, 0.4206, 0.7882], ["O", 0.336, 0.6855, 0.5576], ["O", 0.6794, 0.6421, 0.8325], ["O", 0.8942, 0.5785, 0.9046], ["O", 0.3746, 0.7496, 0.9761], ["Zr", 0.0661, 0.2653, 0.6022], ["O", 0.3396, 0.2827, 0.6891], ["O", 0.2423, 0.473, 0.8004], ["O", 0.1168, 0.8536, 0.8402], ["O", 0.7037, 0.5656, 0.6256], ["O", 0.2198, 0.0817, 0.874], ["Zr", 0.7783, 0.2682, 0.6711], ["O", 0.7703, 0.9112, 0.7179], ["O", 0.229, 0.269, 0.6144], ["O", 0.2751, 0.4451, 0.8835], ["O", 0.3007, 0.0058, 0.7999], ["Zr", 0.6243, 0.1479, 0.9235], ["Si", 0.1571, 0.3747, 0.7943], ["Zr", 0.4542, 0.4067, 0.8965], ["O", 0.3044, 0.8209, 0.6929], ["O", 0.8478, 0.281, 0.5719], ["Si", 0.3863, 0.6197, 0.5943], ["O", 0.0429, 0.7185, 0.8895], ["O", 0.4068, 0.709, 0.6276], ["O", 0.4455, 0.342, 0.6267], ["O", 0.5194, 0.7254, 0.5235], ["Si", 0.962, 0.0735, 0.7908], ["O", 0.1245, 0.664, 0.6716], ["O", 0.5097, 0.2971, 0.7572], ["O", 0.7397, 0.7493, 0.507]]}, "structure_after_r2scan": {"lattice_angstrom": [[12.272, 0.0, 0.0], [0.0, 12.272, 0.0], [0.0, 0.0, 34.212]], "sites_fractional": [["Ga", 0.9803, 0.9618, 0.4522], ["Ga", 0.2233, 0.298, 0.4455], ["Ga", 0.0153, 0.5277, 0.437], ["Ga", 0.2461, 0.717, 0.4488], ["Ga", 0.5316, 0.0523, 0.4474], ["Ga", 0.759, 0.2383, 0.4472], ["Ga", 0.5374, 0.5124, 0.4462], ["Ga", 0.7283, 0.7442, 0.4486], ["Sb", 0.1147, 0.3895, 0.3911], ["Sb", 0.3717, 0.1535, 0.4101], ["Sb", 0.1297, 0.8642, 0.408], ["Sb", 0.386, 0.6158, 0.4041], ["Sb", 0.6347, 0.3663, 0.4032], ["Sb", 0.887, 0.1137, 0.4058], ["Sb", 0.6182, 0.8859, 0.4062], ["Sb", 0.8686, 0.6415, 0.4025], ["Ga", 0.9934, 0.2423, 0.3569], ["Ga", 0.2534, 0.0035, 0.3635], ["Ga", 0.0056, 0.7553, 0.3582], ["Ga", 0.2594, 0.5081, 0.3557], ["Ga", 0.5011, 0.2516, 0.3586], ["Ga", 0.7525, 0.0021, 0.3599], ["Ga", 0.4988, 0.7525, 0.3596], ["Ga", 0.7528, 0.5003, 0.3592], ["Sb", 0.125, 0.125, 0.3139], ["Sb", 0.375, 0.375, 0.3139], ["Sb", 0.125, 0.625, 0.3139], ["Sb", 0.375, 0.875, 0.3139], ["Sb", 0.625, 0.125, 0.3139], ["Sb", 0.875, 0.375, 0.3139], ["Sb", 0.625, 0.625, 0.3139], ["Sb", 0.875, 0.875, 0.3139], ["Ga", 0.0, 0.0, 0.269], ["Ga", 0.25, 0.25, 0.269], ["Ga", 0.0, 0.5, 0.269], ["Ga", 0.25, 0.75, 0.269], ["Ga", 0.5, 0.0, 0.269], ["Ga", 0.75, 0.25, 0.269], ["Ga", 0.5, 0.5, 0.269], ["Ga", 0.75, 0.75, 0.269], ["Sb", 0.125, 0.375, 0.2242], ["Sb", 0.375, 0.125, 0.2242], ["Sb", 0.125, 0.875, 0.2242], ["Sb", 0.375, 0.625, 0.2242], ["Sb", 0.625, 0.375, 0.2242], ["Sb", 0.875, 0.125, 0.2242], ["Sb", 0.625, 0.875, 0.2242], ["Sb", 0.875, 0.625, 0.2242], ["Ga", 0.0, 0.25, 0.1794], ["Ga", 0.25, 0.0, 0.1794], ["Ga", 0.0, 0.75, 0.1794], ["Ga", 0.25, 0.5, 0.1794], ["Ga", 0.5, 0.25, 0.1794], ["Ga", 0.75, 0.0, 0.1794], ["Ga", 0.5, 0.75, 0.1794], ["Ga", 0.75, 0.5, 0.1794], ["Sb", 0.125, 0.125, 0.1345], ["Sb", 0.375, 0.375, 0.1345], ["Sb", 0.125, 0.625, 0.1345], ["Sb", 0.375, 0.875, 0.1345], ["Sb", 0.625, 0.125, 0.1345], ["Sb", 0.875, 0.375, 0.1345], ["Sb", 0.625, 0.625, 0.1345], ["Sb", 0.875, 0.875, 0.1345], ["Ga", 0.0099, 0.9959, 0.0879], ["Ga", 0.2449, 0.2516, 0.0905], ["Ga", 0.0009, 0.5028, 0.088], ["Ga", 0.2455, 0.7538, 0.0864], ["Ga", 0.5054, 0.9942, 0.0902], ["Ga", 0.7452, 0.2527, 0.0898], ["Ga", 0.5077, 0.4933, 0.0917], ["Ga", 0.7469, 0.7495, 0.0894], ["Sb", 0.1188, 0.3658, 0.0426], ["Sb", 0.3805, 0.1283, 0.0505], ["Sb", 0.1407, 0.8933, 0.0356], ["Sb", 0.3767, 0.6094, 0.0499], ["Sb", 0.6286, 0.3796, 0.0416], ["Sb", 0.8683, 0.1189, 0.0488], ["Sb", 0.6116, 0.859, 0.0429], ["Sb", 0.8819, 0.641, 0.0438], ["Ga", 0.9662, 0.2563, 0.0007], ["Ga", 0.2877, 0.0353, 0.9908], ["Ga", 0.9741, 0.8007, 0.9982], ["Ga", 0.2752, 0.4703, 0.0048], ["Ga", 0.4768, 0.2647, 0.0032], ["Ga", 0.7514, 0.9797, 0.0061], ["Ga", 0.4968, 0.7114, 0.9994], ["Ga", 0.7896, 0.4842, 0.0034], ["O", 0.0389, 0.1164, 0.6228], ["O", 0.5096, 0.1903, 0.9594], ["O", 0.1474, 0.5971, 0.4619], ["O", 0.9021, 0.0298, 0.7506], ["Zr", 0.3387, 0.233, 0.7418], ["O", 0.4256, 0.8671, 0.7684], ["O", 0.9606, 0.8442, 0.7143], ["O", 0.6818, 0.3125, 0.8025], ["O", 0.4095, 0.0585, 0.7349], ["Si", 0.3938, 0.7727, 0.5267], ["Si", 0.4119, 0.9954, 0.7768], ["O", 0.188, 0.659, 0.8345], ["Zr", 0.8923, 0.0395, 0.9386], ["O", 0.8238, 0.4243, 0.7558], ["Si", 0.6414, 0.5619, 0.9388], ["O", 0.2224, 0.5041, 0.7004], ["O", 0.9071, 0.1998, 0.7991], ["Zr", 0.0979, 0.5568, 0.5896], ["O", 0.9091, 0.5462, 0.6335], ["Si", 0.1121, 0.5733, 0.7036], ["Zr", 0.6565, 0.3651, 0.7416], ["O", 0.1463, 0.2918, 0.8327], ["Si", 0.9368, 0.7961, 0.5883], ["O", 0.6474, 0.4014, 0.68], ["O", 0.7533, 0.4922, 0.9493], ["Zr", 0.5647, 0.4589, 0.6276], ["Si", 0.5821, 0.9785, 0.8385], ["O", 0.8323, 0.7342, 0.608], ["O", 0.2541, 0.5393, 0.9587], ["O", 0.4062, 0.1089, 0.5716], ["O", 0.7861, 0.6691, 0.6788], ["Zr", 0.9285, 0.5521, 0.7701], ["Zr", 0.6987, 0.7598, 0.7134], ["O", 0.6602, 0.1269, 0.4712], ["O", 0.0298, 0.7033, 0.5827], ["Si", 0.6507, 0.0758, 0.5161], ["Si", 0.6615, 0.6237, 0.7815], ["Si", 0.4018, 0.0224, 0.5359], ["O", 0.4443, 0.4253, 0.8347], ["Si", 0.0802, 0.7322, 0.8378], ["O", 0.1633, 0.3532, 0.9401], ["O", 0.5528, 0.4649, 0.9311], ["Zr", 0.5328, 0.714, 0.8698], ["O", 0.2007, 0.3026, 0.7579], ["Zr", 0.1116, 0.8005, 0.7055], ["Si", 0.7317, 0.2321, 0.5833], ["O", 0.2678, 0.5381, 0.6075], ["O", 0.0815, 0.6481, 0.7417], ["Si", 0.8827, 0.9523, 0.7133], ["O", 0.92, 0.9943, 0.8259], ["O", 0.5065, 0.0415, 0.8053], ["O", 0.5302, 0.2732, 0.8762], ["O", 0.3873, 0.6697, 0.7409], ["O", 0.4829, 0.5495, 0.5858], ["O", 0.0145, 0.465, 0.4887], ["O", 0.5565, 0.8517, 0.8382], ["O", 0.8758, 0.3539, 0.87], ["Zr", 0.2829, 0.9855, 0.6922], ["O", 0.8133, 0.8241, 0.8558], ["Zr", 0.3609, 0.1984, 0.6178], ["Zr", 0.1423, 0.9204, 0.8854], ["Zr", 0.2979, 0.4241, 0.6562], ["O", 0.7206, 0.2589, 0.9216], ["Si", 0.372, 0.8479, 0.9382], ["Zr", 0.6251, 0.6048, 0.5189], ["O", 0.0127, 0.7078, 0.9596], ["O", 0.0763, 0.5384, 0.9147], ["O", 0.0965, 0.2131, 0.5501], ["Zr", 0.8449, 0.3445, 0.8124], ["O", 0.4729, 0.8124, 0.9101], ["O", 0.7286, 0.9722, 0.5227], ["Si", 0.4511, 0.7387, 0.7729], ["O", 0.4287, 0.6866, 0.8158], ["O", 0.3974, 0.895, 0.5472], ["O", 0.6635, 0.1662, 0.5495], ["Si", 0.1896, 0.4785, 0.9242], ["O", 0.2296, 0.4, 0.4853], ["O", 0.9159, 0.019, 0.6742], ["O", 0.1629, 0.5486, 0.5379], ["Si", 0.265, 0.2691, 0.9489], ["O", 0.6434, 0.6205, 0.4581], ["O", 0.0387, 0.9988, 0.4988], ["O", 0.8441, 0.5221, 0.8199], ["O", 0.7302, 0.2337, 0.7159], ["O", 0.9711, 0.6806, 0.8173], ["O", 0.5575, 0.7529, 0.6862], ["O", 0.8921, 0.3817, 0.986], ["O", 0.8603, 0.8832, 0.4693], ["Zr", 0.3166, 0.5649, 0.8357], ["Si", 0.1811, 0.0225, 0.768], ["O", 0.7515, 0.1588, 0.6223], ["Zr", 0.5172, 0.2901, 0.8178], ["O", 0.9804, 0.899, 0.6141], ["O", 0.7768, 0.6603, 0.76], ["O", 0.1705, 0.9066, 0.7461], ["Si", 0.8126, 0.9548, 0.8489], ["O", 0.3776, 0.9719, 0.9556], ["Si", 0.9702, 0.4513, 0.6586], ["O", 0.7076, 0.9948, 0.8239], ["O", 0.8236, 0.3164, 0.4848], ["O", 0.6627, 0.6396, 0.9006], ["O", 0.9088, 0.3363, 0.6556], ["Si", 0.147, 0.4971, 0.4958], ["O", 0.8772, 0.9134, 0.9814], ["O", 0.3496, 0.0687, 0.6515], ["Zr", 0.8457, 0.3454, 0.9259], ["O", 0.2246, 0.1559, 0.9661], ["O", 0.3489, 0.3393, 0.979], ["O", 0.3268, 0.2648, 0.9059], ["O", 0.9347, 0.2019, 0.9486], ["O", 0.6071, 0.6338, 0.9762], ["O", 0.0255, 0.9689, 0.9212], ["O", 0.3019, 0.0559, 0.5081], ["O", 0.8102, 0.0227, 0.8898], ["Si", 0.0088, 0.6525, 0.918], ["O", 0.52, 0.0377, 0.5098], ["O", 0.0905, 0.4352, 0.6384], ["O", 0.7197, 0.0537, 0.9601], ["O", 0.563, 0.0408, 0.8792], ["O", 0.4328, 0.5226, 0.6657], ["Si", 0.8074, 0.8665, 0.5125], ["O", 0.1224, 0.9513, 0.6677], ["O", 0.5306, 0.4913, 0.4991], ["O", 0.1361, 0.1872, 0.4614], ["O", 0.3662, 0.218, 0.8091], ["O", 0.6125, 0.5143, 0.7642], ["O", 0.6633, 0.3331, 0.604], ["O", 0.7688, 0.5181, 0.5324], ["Zr", 0.1455, 0.1085, 0.509], ["Zr", 0.2614, 0.2004, 0.854], ["Zr", 0.8786, 0.4058, 0.5275], ["O", 0.0089, 0.4228, 0.5706], ["O", 0.5858, 0.7269, 0.7641], ["O", 0.4358, 0.5845, 0.8809], ["O", 0.2585, 0.8421, 0.9131], ["Si", 0.8003, 0.6285, 0.6341], ["O", 0.3242, 0.7836, 0.4867], ["Si", 0.0149, 0.9996, 0.6431], ["O", 0.2129, 0.101, 0.7303], ["Zr", 0.4106, 0.6927, 0.6821], ["O", 0.8928, 0.847, 0.5474], ["O", 0.998, 0.4972, 0.7026], ["Zr", 0.8181, 0.6611, 0.854], ["O", 0.082, 0.0761, 0.7907], ["O", 0.0282, 0.4257, 0.7878], ["O", 0.3301, 0.6851, 0.5541], ["O", 0.6622, 0.6428, 0.828], ["O", 0.8892, 0.6176, 0.9026], ["O", 0.3774, 0.7645, 0.9748], ["Zr", 0.0578, 0.2698, 0.5998], ["O", 0.331, 0.2863, 0.6875], ["O", 0.2407, 0.4659, 0.8006], ["O", 0.1114, 0.8586, 0.8314], ["O", 0.6922, 0.5665, 0.6201], ["O", 0.205, 0.0647, 0.8724], ["Zr", 0.7532, 0.2768, 0.6631], ["O", 0.7582, 0.9076, 0.7124], ["O", 0.2216, 0.2813, 0.6158], ["O", 0.2678, 0.4674, 0.8858], ["O", 0.2898, 0.0166, 0.796], ["Zr", 0.614, 0.1384, 0.9225], ["Si", 0.1507, 0.3722, 0.7941], ["Zr", 0.443, 0.4108, 0.8948], ["O", 0.2917, 0.8221, 0.6898], ["O", 0.8462, 0.2792, 0.5669], ["Si", 0.3707, 0.6195, 0.5923], ["O", 0.055, 0.741, 0.8858], ["O", 0.3851, 0.7107, 0.6256], ["O", 0.4389, 0.3392, 0.624], ["O", 0.5171, 0.7289, 0.5228], ["Si", 0.9491, 0.0782, 0.7911], ["O", 0.1125, 0.665, 0.6689], ["O", 0.4998, 0.2994, 0.7546], ["O", 0.7358, 0.7565, 0.5041]]}, "definitions": "The barrier for holes is the channel's valence edge less the insulator's, and that for electrons is the insulator's conduction edge less the channel's. By our own rule, the glass's valence edge passes over one filled level for every 20 anions, which in oxides usually puts it 0.2 to 0.7 eV under the highest, and with nitrogen can put it further. Its conduction edge passes over up to as many empty levels that are spread over fewer than ten atoms.", "run_times": ["r²SCAN and HSE06 on the channel's crystal in our DFT code (8 atoms): 64 s on 16 vCPUs (AMD EPYC).", "melt, quench and vibrations of the glass with PET-MAD, 6 runs (108 atoms): 3,154 to 3,234 s each on 4 vCPUs (AMD EPYC).", "r²SCAN relaxation of the glass in our DFT code, 6 runs (108 atoms): 109 to 678 s each on 16 vCPUs (AMD EPYC, Intel Xeon).", "levels of the glass in our DFT code, once with HSE06 and twice with dielectric-dependent PBE0, 6 runs (108 atoms): 219 to 726 s each on 16 vCPUs (AMD EPYC, Intel Xeon).", "melt and quench of the insulator on the channel with PET-MAD, 10 runs (262 atoms): 1,162 to 1,742 s each on 16 vCPUs (AMD EPYC).", "r²SCAN relaxation of the stack in our DFT code, 10 runs (262 atoms): 346 to 1,189 s each on 16 vCPUs (AMD EPYC, Intel Xeon)."]}